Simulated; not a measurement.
{"formula": "RbCl5", "space_group": "Cm", "property": "spin–orbit splittings at the band edges", "method": {"name": "r²SCAN with spin–orbit coupling", "program": "dft", "known_error": "In our tests on 11 semiconductors with no atom heavier than tellurium, r²SCAN's split-off energies were typically 5% under the measured ones (in Carrier and Wei, arXiv:cond-mat/0403409), while its gaps are usually too narrow, and its spin splittings have had only one test against measurement (Sakano et al., arXiv:1205.3005)."}, "notes": ["The bands, and so the gap, were made self-consistent with spin–orbit coupling, with no atom moved.", "Coordinates of k are in the reciprocal axes of the conventional cell.", "The remaining notes are on the crystal's structure and ground state.", "DFT overbinds the Cl₃⁻ ion. In our test of the free ion, Cl⁻ and Cl₂ bind by 1.07 eV in CCSD(T), but by 1.50 in r²SCAN and 1.29 in HSE06. So a crystal that holds it can seem more stable than it is, by about that difference for each ion. In our tests on three salts of Br₃⁻ and I₃⁻, which are measured from the solid halogens, r²SCAN and HSE06 differed by under 0.1 eV, against 0.6 to 0.7 for those of F₃⁻.", "The gap of a halide in r²SCAN+rVV10 is typically 25 to 35% too narrow, by our tests."], "caution": "The crystal's structure or ground state is in some doubt; see the notes after the results.", "values": {"r²SCAN_gap_without_the_coupling_eV": 2.49, "r²SCAN_gap_with_the_coupling_eV": 2.49, "valence_top_at": "zone-boundary point k = (1, 0, −0.5)", "conduction_bottom_at": "near k = (0.41, 0, 0.1)", "valence_spin_splitting_meV": 0, "valence_spin_splitting_coefficient_α_eV_Å": "under 0.05", "conduction_spin_splitting_meV": 1}, "structure": {"cell": {"a": 7.842, "b": 6.226, "c": 8.562, "beta": 119.71}, "sites": [["Rb", "2a", 0, 0, 0], ["Cl", "2a", 0.0435, 0, 0.6281], ["Cl", "2a", 0.2923, 0, 0.439], ["Cl", "2a", 0.3382, 0, 0.8601], ["Cl", "2a", 0.4747, 0, 0.333], ["Cl", "2a", 0.6712, 0, 0.1245]], "relaxed_in": "r²SCAN+rVV10", "starting_structure": "a calculated one from the Alexandria database"}, "ground_state": {"method": "r²SCAN+rVV10", "program": "dft", "energy_above_hull_meV_per_atom": 35, "magnetic_order": "none"}, "notes_on_the_results": {"notes": ["Without the coupling, neither edge is a threefold level that lies clear of the other bands, so no split-off energy is given.", "Spins at the valence edge: the band's two branches lie within 1 meV of each other. Near the zone-boundary point k = (1, 0, −0.5) they have no splitting that is linear in k, or one with a coefficient under 0.05 eV Å. The fit gives about 0.028, which is too small to be resolved here.", "Spins at the conduction edge: the band's two branches lie 1.0 meV apart. The edge is a valley away from the k-points at which time reversal makes them meet, so it has no linear coefficient.", "The remaining notes are on the crystal's structure and ground state.", "The crystal's relaxation moved far from the starting structure."]}, "run_times": {"this_property": ["r²SCAN single point, 2 runs (6 atoms): 3 s (63 k-points) and 7 s (240 k-points) on 4 vCPUs (AMD EPYC).", "r²SCAN single point with band energies, 3 runs (6 atoms, 63 k-points): from 5 s (bands at 34 k-points) to 17 s (bands at 122 k-points) on 4 vCPUs (AMD EPYC), summing to 31 s.", "r²SCAN+SOC single point with band energies (6 atoms, 63 k-points, with a search for the band edges over many further k-points): 12 s on 16 vCPUs (AMD EPYC).", "Together these used 5.9 vCPU-minutes."]}}